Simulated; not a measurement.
{"material": "R-3m As(0001) on P6₃/mmc Ti₂AlC(0001)", "family": "joints between two conductors", "design": {"substrate": "Ti2AlC", "film": "As", "fit": 1}, "method": "One abrupt interface between two stoichiometric slabs in vacuum, at 0 K, with the film strained to the substrate. Indices are on the axes of each space group's standard setting. Each crystal was relaxed beforehand in r²SCAN+rVV10 in VASP. The learned potential PET-MAD ranked its faces and endings, and with D3 chose the arrangement, and but for magnetic metals and some other magnets set the film's thinning and inner displacements and each slab's far face, which DFT holds as they are. r²SCAN+rVV10 in our DFT code (PAW, 480 eV, dipole correction) relaxed up to 6 Å on each side of the interface, and the same atoms of each slab alone, for up to three pairs of endings. The values are those of the pair with the highest work of separation less the cost of its two cuts, which is the potential's less what the bare slabs gain in DFT.", "check_against_measurements": {"summary": "The works were compared with published values for 30 pairs. The 6 pairs of solid elements, whose values rest on estimated surface energies, were 0.27 J/m² off (root mean square), but the 24 of a metal on a carbide, nitride or boride, mostly measured as liquid drops and then raised by 28% (the median by which the solid metals' calculated surface energies exceed their liquids' measured surface tensions), were 1.3 J/m² too high on average, and their differences hardly beat predicting none (1.15 against 1.26 J/m²). The work functions of 41 faces, nearly all of elements, were 0.31 eV off, and 0.11 eV too low on average. Works between other compounds, and the distance, are unchecked. About a fifth of the library was added after this comparison: most of its magnets, ordered alloys and semimetals, every crystal of over 24 atoms, and those with Pr, Nd or a noble gas.", "properties": {"work of separation": {"bar": "missed, with an error in a change of 1.18 J/m², against a bar of 0.45 and 1.44 for predicting no change", "least_change_taken_as_resolved": "1.45 J/m²"}, "contact potential": {"bar": "missed, with an error in a change of 0.41 eV, against a bar of 0.30 and 0.82 for predicting no change", "least_change_taken_as_resolved": "0.45 eV"}}}, "warnings": ["Nothing tests how far the two crystals would react in time, or whether this interface could be grown. Other faces, endings or oxygen contents can give very different values."], "caution": "Some of these results are doubtful; see the notes after them.", "substrate": {"formula": "Ti2AlC", "space_group": "P6_3/mmc", "lattice_lengths_A": [3.052, 3.052, 13.682], "face": "(0001)", "cells_in_the_ending": 1, "outer_planes_before_relaxing": "Ti, C at 1.1 Å, Ti at 2.3 Å", "on_the_relaxed_bare_face": "each element's outermost atom lies at a depth of 0.0 Å for Ti, 1.1 Å for C and 4.6 Å for Al", "bare_work_function_eV": 4.82}, "film": {"formula": "As", "space_group": "R-3m", "lattice_lengths_A": [3.765, 3.765, 10.711], "face": "(0001)", "cells_in_the_ending": 1, "outer_planes_before_relaxing": "As, As at 1.3 Å", "note": "The lattice lengths are the unstrained crystal's, and the bare levels the strained film's.", "bare_work_function_eV": 4.3}, "fit": "9 cells of As(0001) on 13 of Ti₂AlC(0001), with [11-20] along [7-5-20], in 104.9 Å² and 176 atoms; the film is strained by −2.6% and −2.6% in the plane and +5.7% along its normal", "values": {"work_of_separation_J_per_m2": 2.36, "shortest_distance_across_A": 2.49, "contact_potential_eV": -0.52}, "standard_errors": {}, "definitions": {"work_of_separation_J_per_m2": "The energy to part the interface into two relaxed slabs, with the film still strained.", "shortest_distance_across_A": "The shortest distance between an atom of the substrate and one of the film.", "contact_potential_eV": "The film's work function less the substrate's, on the bare faces that join."}, "search": ["the learned potential PET-MAD, with D3's dispersion, relaxed 32 placings of 2 pairs of endings, and has a work of separation of 2.67 J/m² for this one", "Ti₂AlC ends, before relaxing and in one cell of its face, in Ti, C at 1.1 Å, Ti at 2.3 Å", "As ends, before relaxing and in one cell of its face, in As, As at 1.3 Å"], "other_endings": [], "bonding": "shortest distance across 2.49 Å (As–Ti, the film's atom first); contacts within 1.17 times their covalent radii and 0.7 Å of both atoms' shortest: As–Ti 19.1 per nm² at 2.49–3.26 Å", "structure": {"cell_A": [[-3.052, 10.572, 0.0], [-7.63, -7.929, 0.0], [0.0, 0.0, 40.32]], "symbols": "Al Ti C Ti Al Ti C Ti Al Ti C Ti Al Ti C Ti Al Ti C Ti Al Ti C Ti Al Ti C Ti Al Ti C Ti Al Ti C Ti Al Ti C Ti Al Ti C Ti Al Ti C Ti Al Ti C Ti Al Ti C Ti Al Ti C Ti Al Ti C Ti Al Ti C Ti Al Ti C Ti Al Ti C Ti Al Ti C Ti Al Ti C Ti Al Ti C Ti Al Ti C Ti Al Ti C Ti Al Ti C Ti Al Ti C Ti As As As As As As As As As As As As As As As As As As As As As As As As As As As As As As As As As As As As As As As As As As As As As As As As As As As As As As As As As As As As As As As As As As As As As As As As", "substrate_atoms": 104, "positions_from_the_learned_potential_A": [[-6.1, -3.53, 6.88], [-4.58, -4.41, 9.11], [-6.1, -5.29, 10.28], [-6.1, -3.52, 11.42], [-4.58, -4.41, 13.67], [-6.1, -3.53, 15.91], [-6.12, -5.29, 17.05], [-4.59, -4.4, 18.19], [-7.62, -0.88, 6.88], [-6.1, -1.76, 9.11], [-7.63, -2.64, 10.28], [-7.63, -0.88, 11.42], [-6.1, -1.76, 13.67], [-7.63, -0.88, 15.92], [-7.62, -2.65, 17.06], [-6.11, -1.77, 18.19], [-9.15, 1.76, 6.88], [-7.63, 0.88, 9.11], [-9.15, -0.0, 10.28], [-9.15, 1.76, 11.42], [-7.63, 0.88, 13.67], [-9.17, 1.75, 15.94], [-9.15, -0.0, 17.12], [-7.6, 0.88, 18.19], [-4.57, -0.88, 6.88], [-3.05, -1.76, 9.11], [-4.58, -2.64, 10.28], [-4.58, -0.88, 11.42], [-3.05, -1.76, 13.67], [-4.56, -0.9, 15.91], [-4.57, -2.66, 17.06], [-3.05, -1.76, 18.23], [-6.1, 1.76, 6.88], [-4.58, 0.88, 9.11], [-6.1, -0.0, 10.28], [-6.1, 1.76, 11.42], [-4.58, 0.88, 13.67], [-6.11, 1.75, 15.89], [-6.09, -0.02, 17.05], [-4.58, 0.88, 18.14], [-7.62, 4.4, 6.88], [-6.1, 3.52, 9.11], [-7.63, 2.64, 10.28], [-7.63, 4.4, 11.42], [-6.1, 3.52, 13.67], [-7.64, 4.4, 15.91], [-7.64, 2.63, 17.06], [-6.1, 3.52, 18.14], [-3.05, 1.76, 6.88], [-1.52, 0.88, 9.11], [-3.05, -0.0, 10.28], [-3.05, 1.76, 11.42], [-1.53, 0.88, 13.67], [-3.04, 1.76, 15.9], [-3.04, -0.01, 17.07], [-1.54, 0.9, 18.2], [-4.57, 4.4, 6.88], [-3.05, 3.52, 9.11], [-4.58, 2.64, 10.28], [-4.58, 4.4, 11.42], [-3.05, 3.52, 13.67], [-4.58, 4.42, 15.9], [-4.58, 2.64, 17.04], [-3.05, 3.52, 18.15], [-6.1, 7.05, 6.88], [-4.58, 6.17, 9.11], [-6.1, 5.29, 10.28], [-6.1, 7.05, 11.42], [-4.58, 6.17, 13.67], [-6.09, 7.05, 15.93], [-6.12, 5.28, 17.06], [-4.59, 6.15, 18.22], [-7.62, -6.17, 6.88], [-9.15, 3.52, 9.11], [-10.68, 2.64, 10.28], [-7.63, -6.17, 11.42], [-9.16, 3.52, 13.67], [-7.63, -6.18, 15.92], [-3.05, 10.56, 17.12], [-9.15, 3.52, 18.21], [-1.52, 4.4, 6.88], [-7.63, -4.41, 9.11], [-1.52, 2.64, 10.28], [-1.52, 4.4, 11.42], [-7.63, -4.41, 13.67], [-1.52, 4.42, 15.92], [-1.52, 2.65, 17.05], [-7.62, -4.42, 18.2], [-3.05, 7.05, 6.88], [-9.15, -1.76, 9.11], [-3.05, 5.29, 10.28], [-3.05, 7.05, 11.42], [-9.16, -1.76, 13.67], [-3.05, 7.06, 15.95], [-3.05, 5.29, 17.08], [-9.14, -1.77, 18.22], [-1.52, -0.88, 6.88], [-3.05, 8.81, 9.11], [-4.58, 7.93, 10.28], [-1.52, -0.88, 11.42], [-3.05, 8.81, 13.67], [-1.51, -0.9, 15.95], [-4.57, 7.93, 17.13], [-3.05, 8.81, 18.33], [-4.48, 2.57, 33.44], [-6.0, 4.04, 32.1], [-7.53, 5.51, 29.1], [-4.48, 2.57, 27.78], [-6.01, 4.04, 25.32], [-7.47, 5.56, 23.92], [-4.47, 2.56, 21.96], [-5.89, 4.11, 20.55], [-5.49, 6.1, 33.44], [-3.97, -3.01, 32.1], [-5.5, -1.54, 29.1], [-5.5, 6.1, 27.78], [-3.97, -3.01, 25.32], [-5.59, -1.49, 23.91], [-5.47, 6.08, 21.94], [-3.94, -3.2, 20.42], [-3.46, -0.95, 33.44], [-4.99, 0.52, 32.1], [-6.52, 1.98, 29.1], [-3.46, -0.95, 27.78], [-4.99, 0.52, 25.32], [-6.51, 2.01, 23.98], [-3.57, -1.06, 21.72], [-5.16, 0.51, 20.54], [-1.93, 5.22, 33.44], [-3.46, 6.68, 32.1], [-4.99, 8.15, 29.1], [-1.94, 5.22, 27.78], [-3.46, 6.68, 25.32], [-5.01, 8.16, 24.03], [-1.84, 5.21, 21.75], [-3.22, 6.68, 20.28], [-2.95, 8.74, 33.44], [-1.43, -0.36, 32.1], [-2.96, 1.1, 29.1], [-2.96, 8.74, 27.78], [-1.43, -0.37, 25.32], [-2.97, 1.09, 23.99], [-2.97, 8.79, 21.56], [-1.63, -0.51, 20.28], [-0.92, 1.69, 33.44], [-2.44, 3.16, 32.1], [-3.97, 4.63, 29.1], [-0.92, 1.69, 27.78], [-2.45, 3.16, 25.32], [-3.96, 4.6, 23.98], [-0.92, 1.69, 21.95], [-2.38, 3.05, 20.52], [-7.02, -0.07, 33.44], [-8.55, 1.4, 32.1], [-10.08, 2.87, 29.1], [-7.02, -0.07, 27.78], [-8.55, 1.4, 25.32], [-10.05, 2.88, 24.02], [-7.07, -0.02, 21.98], [-8.71, 1.74, 20.25], [-8.04, 3.46, 33.44], [-6.51, -5.65, 32.1], [-8.04, -4.18, 29.1], [-8.04, 3.45, 27.78], [-6.52, -5.65, 25.32], [-8.04, -4.26, 23.91], [-8.07, 3.59, 21.78], [-6.66, -5.54, 20.44], [-6.0, -3.59, 33.44], [-7.53, -2.13, 32.1], [-9.06, -0.66, 29.1], [-6.01, -3.59, 27.78], [-7.53, -2.13, 25.32], [-9.06, -0.68, 24.03], [-6.03, -3.57, 21.91], [-7.43, -1.98, 20.46]], "relaxed_positions_A": [[-6.1, -3.53, 6.88], [-4.58, -4.41, 9.11], [-6.1, -5.29, 10.28], [-6.1, -3.52, 11.42], [-4.58, -4.41, 13.67], [-6.11, -3.52, 15.91], [-6.12, -5.29, 17.06], [-4.6, -4.4, 18.18], [-7.62, -0.88, 6.88], [-6.1, -1.76, 9.11], [-7.63, -2.64, 10.28], [-7.63, -0.88, 11.42], [-6.1, -1.76, 13.67], [-7.65, -0.88, 15.94], [-7.63, -2.64, 17.07], [-6.1, -1.78, 18.18], [-9.15, 1.76, 6.88], [-7.63, 0.88, 9.11], [-9.15, -0.0, 10.28], [-9.15, 1.76, 11.42], [-7.63, 0.88, 13.67], [-9.18, 1.75, 15.97], [-9.16, -0.01, 17.15], [-7.6, 0.87, 18.2], [-4.57, -0.88, 6.88], [-3.05, -1.76, 9.11], [-4.58, -2.64, 10.28], [-4.58, -0.88, 11.42], [-3.05, -1.76, 13.67], [-4.56, -0.89, 15.93], [-4.57, -2.65, 17.07], [-3.06, -1.76, 18.27], [-6.1, 1.76, 6.88], [-4.58, 0.88, 9.11], [-6.1, -0.0, 10.28], [-6.1, 1.76, 11.42], [-4.58, 0.88, 13.67], [-6.11, 1.75, 15.91], [-6.09, -0.02, 17.07], [-4.58, 0.88, 18.16], [-7.62, 4.4, 6.88], [-6.1, 3.52, 9.11], [-7.63, 2.64, 10.28], [-7.63, 4.4, 11.42], [-6.1, 3.52, 13.67], [-7.65, 4.39, 15.92], [-7.64, 2.63, 17.09], [-6.12, 3.52, 18.15], [-3.05, 1.76, 6.88], [-1.52, 0.88, 9.11], [-3.05, -0.0, 10.28], [-3.05, 1.76, 11.42], [-1.53, 0.88, 13.67], [-3.04, 1.76, 15.92], [-3.04, 0.0, 17.1], [-1.53, 0.92, 18.21], [-4.57, 4.4, 6.88], [-3.05, 3.52, 9.11], [-4.58, 2.64, 10.28], [-4.58, 4.4, 11.42], [-3.05, 3.52, 13.67], [-4.58, 4.42, 15.92], [-4.58, 2.64, 17.07], [-3.05, 3.53, 18.16], [-6.1, 7.05, 6.88], [-4.58, 6.17, 9.11], [-6.1, 5.29, 10.28], [-6.1, 7.05, 11.42], [-4.58, 6.17, 13.67], [-6.09, 7.06, 15.94], [-6.13, 5.28, 17.08], [-4.61, 6.15, 18.22], [-7.62, -6.17, 6.88], [-9.15, 3.52, 9.11], [-10.68, 2.64, 10.28], [-7.63, -6.17, 11.42], [-9.16, 3.52, 13.67], [-7.63, -6.18, 15.93], [-3.05, 10.57, 17.15], [-9.15, 3.53, 18.25], [-1.52, 4.4, 6.88], [-7.63, -4.41, 9.11], [-1.52, 2.64, 10.28], [-1.52, 4.4, 11.42], [-7.63, -4.41, 13.67], [-1.53, 4.43, 15.92], [-1.52, 2.66, 17.06], [-7.62, -4.4, 18.19], [-3.05, 7.05, 6.88], [-9.15, -1.76, 9.11], [-3.05, 5.29, 10.28], [-3.05, 7.05, 11.42], [-9.16, -1.76, 13.67], [-3.06, 7.07, 15.97], [-3.06, 5.3, 17.1], [-9.15, -1.78, 18.26], [-1.52, -0.88, 6.88], [-3.05, 8.81, 9.11], [-4.58, 7.93, 10.28], [-1.52, -0.88, 11.42], [-3.05, 8.81, 13.67], [-1.51, -0.89, 15.97], [-4.58, 7.93, 17.15], [-3.05, 8.81, 18.35], [-4.49, 2.64, 33.62], [-6.02, 4.1, 32.29], [-7.55, 5.57, 29.29], [-4.5, 2.63, 27.96], [-6.02, 4.1, 25.5], [-7.5, 5.61, 24.08], [-4.5, 2.6, 22.07], [-5.98, 4.09, 20.61], [-5.51, 6.16, 33.62], [-3.98, -2.95, 32.29], [-5.51, -1.48, 29.29], [-5.51, 6.16, 27.96], [-3.99, -2.95, 25.5], [-5.61, -1.45, 24.02], [-5.54, 6.1, 21.95], [-4.04, -3.18, 20.42], [-3.48, -0.89, 33.62], [-5.0, 0.58, 32.29], [-6.53, 2.05, 29.29], [-3.48, -0.89, 27.96], [-5.01, 0.58, 25.5], [-6.5, 2.05, 24.17], [-3.52, -1.11, 21.73], [-5.06, 0.55, 20.62], [-1.95, 5.28, 33.62], [-3.48, 6.75, 32.29], [-5.01, 8.21, 29.29], [-1.95, 5.28, 27.96], [-3.48, 6.74, 25.5], [-5.02, 8.22, 24.22], [-1.8, 5.32, 21.74], [-3.29, 6.71, 20.29], [-2.97, 8.8, 33.62], [-1.44, -0.3, 32.29], [-2.97, 1.16, 29.29], [-2.97, 8.8, 27.96], [-1.45, -0.3, 25.5], [-2.99, 1.17, 24.19], [-2.99, 8.8, 21.61], [-1.6, -0.49, 20.29], [-0.93, 1.75, 33.62], [-2.46, 3.22, 32.29], [-3.99, 4.69, 29.29], [-0.94, 1.75, 27.96], [-2.46, 3.22, 25.5], [-4.0, 4.66, 24.19], [-0.93, 1.81, 21.97], [-2.42, 3.16, 20.57], [-7.04, -0.01, 33.62], [-8.56, 1.46, 32.29], [-10.09, 2.93, 29.29], [-7.04, -0.01, 27.96], [-8.57, 1.46, 25.5], [-10.08, 2.92, 24.22], [-7.0, -0.04, 22.02], [-8.69, 1.67, 20.29], [-8.05, 3.52, 33.62], [-6.53, -5.59, 32.29], [-8.06, -4.12, 29.29], [-8.06, 3.51, 27.96], [-6.53, -5.59, 25.5], [-8.04, -4.21, 24.03], [-8.2, 3.62, 21.75], [-6.65, -5.43, 20.42], [-6.02, -3.53, 33.62], [-7.54, -2.06, 32.29], [-9.07, -0.6, 29.29], [-6.02, -3.53, 27.96], [-7.55, -2.07, 25.5], [-9.07, -0.62, 24.22], [-6.02, -3.53, 22.15], [-7.38, -2.02, 20.46]], "largest_force_eV_per_A": 0.057}, "notes_on_the_results": {"warnings": ["As has few states at its Fermi level, which its faces, strain or doping can therefore move, and it's calculated without spin–orbit coupling."]}, "run_times": ["structure search with the learned potential PET-MAD and D3 (176 atoms): 225 s on 16 vCPUs (AMD EPYC).", "r²SCAN+rVV10 relaxation of a slab in our DFT code, 3 runs (72 to 176 atoms): 83 to 862 s each on 16 vCPUs (Intel Xeon).", "r²SCAN+rVV10 single point of a slab in our DFT code (176 atoms): 580 s on 60 vCPUs (AMD EPYC).", "r²SCAN+rVV10 single point of a slab in our DFT code, 2 runs (72 to 104 atoms): 317 to 398 s each on 16 vCPUs (Intel Xeon)."]}